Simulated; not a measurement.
{"material": "TiN(001) on CaWO₄(001) (scheelite structure)", "family": "metal films on oxides and halides", "design": {"metal": "TiN(001)", "substrate": "CaWO4(001)"}, "interface": "TiN(001) on CaWO₄(001) (scheelite structure)", "metal_structure": "rock salt", "model": "A clean film on a clean face, at 0 K. It is strained to a common cell with at least six of its atoms to a layer, and never to a smaller one or a multiple of that, even where the two lattices match, so it usually meets the face at many different sites. The work of adhesion is the work to part them, or twice the metal's surface energy if that is less. The contact angle follows from it by the Young–Dupré equation.", "method": "r²SCAN+rVV10 with PAW at 450 eV, in the DFT code. The learned potential PET-MAD searched for the face's reconstruction and the film's placing, and DFT relaxed the lowest that it found, with the ceramic's lower half held and the film's outer layers rigid. There is no dipole correction. Each material's crystal and surface energy, and an insulator's band edges, were calculated once beforehand, and aren't among this design's timed runs.", "check_against_measurements": {"summary": "The work of adhesion was compared with published wetting, mostly read at second hand (Harding 1970, Ogino 1973, Li 1992, Gladkikh 2015, and others). Nearly all is of liquid drops, whose works were divided by 0.78, the median ratio of the liquids' measured tensions to the calculated surface energies. On 46 pairs, changes were 0.73 J/m² off, against 0.84 for predicting none, but changes of substrate alone were no better than predicting none, and Fe, Co and Ni on silica came out about 1 J/m² too low. So the least change is supported only for a change of metal. A single contact angle, fitted to all pairs, does better, at 0.60. Pairs that reacted in the laboratory were left out, though some are allowed here, such as Ti on MgO. The angle was not scored, and the height and the barrier are unchecked. Three pairs that were found later, on Y₂O₃ and BaTiO₃, were missed by 0.4 to 0.6 J/m², and leave those figures nearly as they are. Only 16 of the listed crystals were compared, so the rest are unchecked, as are films of Sb, Bi and compounds.", "properties": {"work of adhesion": {"bar": "missed, with an error in a change of 0.73 J/m² where at most 0.45 was allowed, and 73% of signs right where 80% were needed", "least_change_taken_as_resolved": "0.8 J/m²"}}, "failed": {"a work of adhesion's change between two substrates": "an error in a change of 0.68 J/m², against a bar of 0.45 and 0.60 for predicting no change"}}, "known_limit": "The work to part is the strained film's, while the metal's surface energy is the unstrained one. The contact angle, the cap on the work of adhesion and any interface energy therefore mix the two, and may be biased where the strain changes the film's area by over 5%, as it does in this cell. The size of that bias wasn't calculated.", "warnings": ["A barrier below about 1 eV may be no barrier at all, since r²SCAN's Fermi level stops near its own conduction edge, which lies up to 0.8 eV below HSE06's.", "There is no Hubbard U, and no spin unless the metal is a magnet, so electrons that pass to the oxide's cations are poorly described.", "The film is perfectly ordered, and none of its elements is let gather at a face. Its contact angle is only formal."], "work_of_adhesion_J_per_m2": 0.73, "work_to_part_J_per_m2": 0.73, "work_to_part_before_sides_relax_J_per_m2": 1.21, "work_to_part_by_PET_MAD_J_per_m2": 0.47, "given_back_as_sides_relax_J_per_m2": {"film": 0.19, "ceramic": 0.3}, "contact_angle_degrees": 126, "metal_surface_energy_J_per_m2": 1.78, "ceramic_surface_energy_mean_of_both_faces_J_per_m2": 0.75, "first_layer_above_highest_ceramic_atom_angstrom": 2.09, "first_layer_to_nearest_ceramic_atom": {"N–O": {"least_angstrom": 2.69, "mean_angstrom": 2.81, "film_atoms": 13, "film_atoms_near_the_least": 13, "near_means_within_angstrom": 0.35}, "N–Ca": {"least_angstrom": 2.89, "mean_angstrom": 3.78, "film_atoms": 13, "film_atoms_near_the_least": 1, "near_means_within_angstrom": 0.35}, "N–W": {"least_angstrom": 3.39, "mean_angstrom": 3.86, "film_atoms": 13, "film_atoms_near_the_least": 4, "near_means_within_angstrom": 0.35}, "Ti–O": {"least_angstrom": 2.13, "mean_angstrom": 2.68, "film_atoms": 13, "film_atoms_near_the_least": 8, "near_means_within_angstrom": 0.35}, "Ti–Ca": {"least_angstrom": 3.44, "mean_angstrom": 3.85, "film_atoms": 13, "film_atoms_near_the_least": 7, "near_means_within_angstrom": 0.35}, "Ti–W": {"least_angstrom": 3.45, "mean_angstrom": 3.9, "film_atoms": 13, "film_atoms_near_the_least": 8, "near_means_within_angstrom": 0.35}}, "in_the_top_angstrom_of_a_cell_of_the_bare_face": "2 O", "area_angstrom2": 108.8, "film_principal_strains": [-0.0315, -0.0315], "angle_as_laid_between_film_shortest_in_plane_bond_and_face_shortest_repeat_degrees": 11.3, "k_mesh": [3, 3, 1], "electron_barrier_with_HSE06_edges_eV": 0.64, "ceramic_HSE06_gap_on_its_mesh_eV": 5.69, "barrier_range_over_the_middle_atoms_eV": 0.48, "barrier_definition": "The bulk's HSE06 conduction edge, lined up on the electrostatic potential at the slab's middle atoms, less the slab's r²SCAN+rVV10 Fermi level. The range is the span of those atoms' line-ups. That span is between single sites of a thin, relaxed slab, and isn't the mean's error. In 173 test designs the innermost atoms alone moved the mean by at most about 0.25 eV.", "bulk_HSE06_and_r2SCAN_edges_seconds_on_16_CPUs": 57, "crystals": ["CaWO₄ is indexed in I41/a, with a = 5.217 Å, c = 11.261 Å, as DFT relaxed it. It started from the Crystallography Open Database's entry 9009627, which PET-MAD relaxed first."], "structure_relaxed_by_PET_MAD": {"cell_angstrom": [[10.433, 0.0, 0.0], [0.0, 10.433, 0.0], [0.0, 0.0, 30.195]], "elements": ["O", "O", "O", "O", "O", "O", "O", "O", "Ca", "Ca", "Ca", "Ca", "W", "W", "W", "W", "O", "O", "O", "O", "O", "O", "O", "O", "O", "O", "O", "O", "O", "O", "O", "O", "Ca", "Ca", "Ca", "Ca", "W", "W", "W", "W", "O", "O", "O", "O", "O", "O", "O", "O", "O", "O", "O", "O", "O", "O", "O", "O", "Ca", "Ca", "Ca", "Ca", "W", "W", "W", "W", "O", "O", "O", "O", "O", "O", "O", "O", "O", "O", "O", "O", "O", "O", "O", "O", "Ca", "Ca", "Ca", "Ca", "W", "W", "W", "W", "O", "O", "O", "O", "O", "O", "O", "O", "Ti", "Ti", "Ti", "Ti", "Ti", "Ti", "Ti", "Ti", "Ti", "Ti", "Ti", "Ti", "Ti", "N", "N", "N", "N", "N", "N", "N", "N", "N", "N", "N", "N", "N", "Ti", "Ti", "Ti", "Ti", "Ti", "Ti", "Ti", "Ti", "Ti", "Ti", "Ti", "Ti", "Ti", "N", "N", "N", "N", "N", "N", "N", "N", "N", "N", "N", "N", "N", "Ti", "Ti", "Ti", "Ti", "Ti", "Ti", "Ti", "Ti", "Ti", "Ti", "Ti", "Ti", "Ti", "N", "N", "N", "N", "N", "N", "N", "N", "N", "N", "N", "N", "N", "Ti", "Ti", "Ti", "Ti", "Ti", "Ti", "Ti", "Ti", "Ti", "Ti", "Ti", "Ti", "Ti", "N", "N", "N", "N", "N", "N", "N", "N", "N", "N", "N", "N", "N"], "positions_angstrom": [[4.069, 0.885, 5.5], [4.069, 6.101, 5.5], [9.285, 0.885, 5.5], [9.285, 6.101, 5.5], [1.153, 4.341, 5.501], [1.153, 9.557, 5.501], [6.37, 4.341, 5.501], [6.37, 9.557, 5.501], [2.61, 2.612, 6.505], [2.61, 7.829, 6.505], [7.827, 2.612, 6.505], [7.827, 7.829, 6.505], [0.002, 0.004, 6.503], [0.002, 5.221, 6.503], [5.219, 0.004, 6.503], [5.219, 5.221, 6.503], [4.304, 3.931, 7.402], [4.304, 9.147, 7.402], [9.52, 3.931, 7.402], [9.52, 9.147, 7.402], [0.915, 1.295, 7.402], [0.915, 6.512, 7.402], [6.132, 1.295, 7.402], [6.132, 6.512, 7.402], [3.473, 1.25, 8.287], [3.473, 6.466, 8.287], [8.69, 1.25, 8.287], [8.69, 6.466, 8.287], [1.745, 3.975, 8.285], [1.745, 9.191, 8.285], [6.961, 3.975, 8.285], [6.961, 9.191, 8.285], [0.001, 2.611, 9.237], [0.001, 7.827, 9.237], [5.218, 2.611, 9.237], [5.218, 7.827, 9.237], [2.61, 0.003, 9.245], [2.61, 5.219, 9.245], [7.826, 0.003, 9.245], [7.826, 5.219, 9.245], [3.867, 4.403, 10.221], [3.867, 9.62, 10.221], [9.084, 4.403, 10.221], [9.084, 9.62, 10.221], [1.349, 0.814, 10.221], [1.349, 6.03, 10.221], [6.566, 0.814, 10.221], [6.566, 6.03, 10.221], [1.3, 3.425, 11.25], [1.347, 8.627, 11.165], [6.552, 3.436, 11.226], [6.596, 8.621, 11.128], [3.877, 1.822, 11.181], [3.919, 7.011, 11.246], [9.06, 1.806, 11.122], [9.086, 6.991, 11.215], [0.014, 0.021, 11.992], [0.004, 5.244, 12.079], [5.216, -0.023, 11.993], [5.204, 5.189, 12.085], [2.619, 2.632, 12.144], [2.61, 7.829, 12.131], [7.848, 2.624, 12.122], [7.805, 7.801, 12.131], [1.788, 1.418, 13.168], [1.794, 6.574, 13.135], [6.928, 1.425, 13.118], [6.971, 6.508, 13.086], [3.409, 3.898, 13.15], [3.444, 9.038, 13.154], [8.68, 3.909, 13.08], [8.76, 8.992, 13.106], [0.763, 3.972, 14.327], [0.845, 9.273, 13.919], [6.037, 3.797, 14.326], [6.192, 9.035, 13.794], [4.407, 1.153, 13.908], [4.465, 6.465, 14.312], [9.504, 1.382, 13.797], [9.621, 6.599, 14.255], [2.618, 0.015, 14.84], [2.582, 5.268, 14.866], [7.861, -0.021, 14.711], [7.839, 5.194, 14.886], [-0.245, 2.603, 14.932], [-0.074, 8.101, 14.931], [5.341, 2.261, 14.97], [5.512, 7.8, 14.923], [0.711, 1.582, 16.023], [1.207, 7.544, 16.023], [6.457, 1.247, 15.944], [6.874, 7.112, 15.845], [4.059, 2.728, 16.096], [4.573, 8.812, 16.032], [8.816, 3.271, 15.856], [9.252, 9.093, 15.934], [10.694, 1.555, 18.308], [4.221, 2.403, 18.312], [1.832, 3.976, 18.476], [8.277, 3.179, 18.312], [5.838, 4.787, 18.446], [3.442, 6.383, 18.476], [1.051, 7.957, 18.32], [9.868, 5.574, 18.444], [7.429, 7.184, 18.316], [5.011, 8.808, 18.302], [2.636, -0.038, 18.484], [9.067, 9.568, 18.284], [6.64, 0.793, 18.282], [8.67, 1.163, 18.158], [2.246, 1.972, 18.288], [10.289, 3.576, 18.258], [6.246, 2.804, 18.247], [3.83, 4.41, 18.239], [1.443, 5.953, 18.238], [9.461, 7.559, 18.247], [7.853, 5.183, 18.146], [5.417, 6.787, 18.256], [3.026, 8.388, 18.28], [0.657, -0.457, 18.208], [7.038, 9.2, 18.161], [4.616, 0.386, 18.215], [0.61, -0.445, 20.427], [4.661, 0.373, 20.428], [2.237, 1.968, 20.465], [8.654, 1.161, 20.382], [6.256, 2.764, 20.424], [3.848, 4.368, 20.467], [1.423, 5.993, 20.466], [10.249, 3.554, 20.45], [7.852, 5.181, 20.419], [5.455, 6.807, 20.449], [3.035, 8.392, 20.463], [9.448, 7.597, 20.424], [7.05, 9.201, 20.383], [10.662, 1.56, 20.408], [4.247, 2.371, 20.418], [1.832, 3.977, 20.462], [8.255, 3.17, 20.398], [5.85, 4.782, 20.446], [3.441, 6.382, 20.461], [1.027, 7.989, 20.416], [9.856, 5.578, 20.445], [7.451, 7.19, 20.398], [5.045, 8.8, 20.407], [2.636, -0.037, 20.461], [9.052, 9.593, 20.387], [6.655, 0.767, 20.388], [10.662, 1.571, 22.583], [4.242, 2.373, 22.583], [1.834, 3.978, 22.583], [8.255, 3.176, 22.583], [5.847, 4.781, 22.583], [3.44, 6.386, 22.583], [1.032, 7.991, 22.583], [9.86, 5.584, 22.583], [7.452, 7.188, 22.583], [5.045, 8.794, 22.583], [2.637, -0.034, 22.583], [9.057, 9.596, 22.583], [6.65, 0.768, 22.583], [8.656, 1.17, 22.583], [2.236, 1.972, 22.583], [10.261, 3.577, 22.583], [6.249, 2.775, 22.583], [3.841, 4.38, 22.583], [1.433, 5.985, 22.583], [9.459, 7.59, 22.583], [7.854, 5.182, 22.583], [5.446, 6.787, 22.583], [3.038, 8.392, 22.583], [0.631, -0.436, 22.583], [7.051, 9.195, 22.583], [4.644, 0.367, 22.583], [0.631, -0.436, 24.695], [4.643, 0.367, 24.695], [2.236, 1.972, 24.695], [8.656, 1.17, 24.695], [6.248, 2.775, 24.695], [3.841, 4.38, 24.695], [1.433, 5.985, 24.695], [10.261, 3.577, 24.695], [7.854, 5.182, 24.695], [5.446, 6.787, 24.695], [3.038, 8.392, 24.695], [9.459, 7.59, 24.695], [7.051, 9.195, 24.695], [10.662, 1.571, 24.695], [4.242, 2.373, 24.695], [1.834, 3.978, 24.695], [8.255, 3.176, 24.695], [5.847, 4.781, 24.695], [3.44, 6.386, 24.695], [1.032, 7.991, 24.695], [9.86, 5.584, 24.695], [7.452, 7.188, 24.695], [5.045, 8.794, 24.695], [2.637, -0.034, 24.695], [9.057, 9.596, 24.695], [6.65, 0.768, 24.695]]}, "structure_relaxed_by_DFT": {"cell_angstrom": [[10.433, 0.0, 0.0], [0.0, 10.433, 0.0], [0.0, 0.0, 30.195]], "elements": ["O", "O", "O", "O", "O", "O", "O", "O", "Ca", "Ca", "Ca", "Ca", "W", "W", "W", "W", "O", "O", "O", "O", "O", "O", "O", "O", "O", "O", "O", "O", "O", "O", "O", "O", "Ca", "Ca", "Ca", "Ca", "W", "W", "W", "W", "O", "O", "O", "O", "O", "O", "O", "O", "O", "O", "O", "O", "O", "O", "O", "O", "Ca", "Ca", "Ca", "Ca", "W", "W", "W", "W", "O", "O", "O", "O", "O", "O", "O", "O", "O", "O", "O", "O", "O", "O", "O", "O", "Ca", "Ca", "Ca", "Ca", "W", "W", "W", "W", "O", "O", "O", "O", "O", "O", "O", "O", "Ti", "Ti", "Ti", "Ti", "Ti", "Ti", "Ti", "Ti", "Ti", "Ti", "Ti", "Ti", "Ti", "N", "N", "N", "N", "N", "N", "N", "N", "N", "N", "N", "N", "N", "Ti", "Ti", "Ti", "Ti", "Ti", "Ti", "Ti", "Ti", "Ti", "Ti", "Ti", "Ti", "Ti", "N", "N", "N", "N", "N", "N", "N", "N", "N", "N", "N", "N", "N", "Ti", "Ti", "Ti", "Ti", "Ti", "Ti", "Ti", "Ti", "Ti", "Ti", "Ti", "Ti", "Ti", "N", "N", "N", "N", "N", "N", "N", "N", "N", "N", "N", "N", "N", "Ti", "Ti", "Ti", "Ti", "Ti", "Ti", "Ti", "Ti", "Ti", "Ti", "Ti", "Ti", "Ti", "N", "N", "N", "N", "N", "N", "N", "N", "N", "N", "N", "N", "N"], "positions_angstrom": [[4.069, 0.885, 5.5], [4.069, 6.101, 5.5], [9.285, 0.885, 5.5], [9.285, 6.101, 5.5], [1.153, 4.341, 5.501], [1.153, 9.557, 5.501], [6.37, 4.341, 5.501], [6.37, 9.557, 5.501], [2.61, 2.612, 6.505], [2.61, 7.829, 6.505], [7.827, 2.612, 6.505], [7.827, 7.829, 6.505], [0.002, 0.004, 6.503], [0.002, 5.221, 6.503], [5.219, 0.004, 6.503], [5.219, 5.221, 6.503], [4.304, 3.931, 7.402], [4.304, 9.147, 7.402], [9.52, 3.931, 7.402], [9.52, 9.147, 7.402], [0.915, 1.295, 7.402], [0.915, 6.512, 7.402], [6.132, 1.295, 7.402], [6.132, 6.512, 7.402], [3.473, 1.25, 8.287], [3.473, 6.466, 8.287], [8.69, 1.25, 8.287], [8.69, 6.466, 8.287], [1.745, 3.975, 8.285], [1.745, 9.191, 8.285], [6.961, 3.975, 8.285], [6.961, 9.191, 8.285], [0.001, 2.611, 9.237], [0.001, 7.827, 9.237], [5.218, 2.611, 9.237], [5.218, 7.827, 9.237], [2.61, 0.003, 9.245], [2.61, 5.219, 9.245], [7.826, 0.003, 9.245], [7.826, 5.219, 9.245], [3.867, 4.403, 10.221], [3.867, 9.62, 10.221], [9.084, 4.403, 10.221], [9.084, 9.62, 10.221], [1.349, 0.814, 10.221], [1.349, 6.03, 10.221], [6.566, 0.814, 10.221], [6.566, 6.03, 10.221], [1.342, 3.452, 11.165], [1.4, 8.66, 11.042], [6.598, 3.441, 11.193], [6.637, 8.642, 11.013], [3.819, 1.804, 11.06], [3.873, 6.995, 11.176], [9.017, 1.785, 11.01], [9.048, 6.981, 11.171], [0.007, 0.034, 11.972], [-0.011, 5.262, 12.118], [5.22, -0.041, 11.971], [5.214, 5.165, 12.142], [2.616, 2.623, 12.101], [2.604, 7.856, 12.09], [7.867, 2.585, 12.121], [7.784, 7.826, 12.118], [1.661, 1.472, 13.098], [1.762, 6.603, 13.068], [6.806, 1.426, 13.073], [6.917, 6.523, 13.057], [3.402, 3.895, 13.093], [3.539, 9.013, 13.088], [8.739, 3.882, 13.053], [8.871, 8.966, 13.06], [0.758, 4.026, 14.236], [0.96, 9.247, 13.712], [6.079, 3.819, 14.177], [6.314, 9.001, 13.598], [4.271, 1.211, 13.676], [4.449, 6.421, 14.219], [9.359, 1.398, 13.594], [9.573, 6.573, 14.146], [2.592, 0.053, 14.73], [2.529, 5.332, 14.842], [7.861, -0.029, 14.626], [7.847, 5.185, 14.895], [-0.284, 2.621, 14.723], [-0.094, 8.127, 14.704], [5.362, 2.238, 14.718], [5.554, 7.766, 14.733], [0.666, 1.539, 15.781], [1.185, 7.582, 15.834], [6.386, 1.184, 15.77], [6.914, 7.149, 15.742], [4.103, 2.682, 15.888], [4.629, 8.841, 15.805], [8.781, 3.207, 15.742], [9.32, 9.161, 15.783], [10.706, 1.534, 17.966], [4.215, 2.392, 17.991], [1.847, 3.954, 18.134], [8.3, 3.167, 17.916], [5.839, 4.772, 18.086], [3.445, 6.383, 18.138], [1.072, 7.943, 17.972], [9.881, 5.567, 18.081], [7.418, 7.176, 17.92], [5.014, 8.808, 17.974], [2.644, -0.049, 18.165], [9.089, 9.553, 17.911], [6.63, 0.788, 17.922], [8.678, 1.148, 17.86], [2.252, 1.959, 18.021], [10.302, 3.559, 17.979], [6.25, 2.794, 17.972], [3.839, 4.397, 17.963], [1.452, 5.939, 17.948], [9.47, 7.546, 17.968], [7.859, 5.172, 17.785], [5.418, 6.781, 17.982], [3.035, 8.378, 18.017], [0.667, -0.471, 17.933], [7.041, 9.194, 17.866], [4.621, 0.377, 17.95], [0.61, -0.461, 20.092], [4.675, 0.366, 20.101], [2.239, 1.954, 20.144], [8.657, 1.148, 20.015], [6.276, 2.755, 20.09], [3.86, 4.36, 20.133], [1.426, 5.981, 20.125], [10.25, 3.541, 20.116], [7.86, 5.171, 20.026], [5.47, 6.8, 20.119], [3.044, 8.384, 20.143], [9.446, 7.586, 20.085], [7.066, 9.192, 20.019], [10.663, 1.546, 20.094], [4.257, 2.363, 20.114], [1.836, 3.966, 20.133], [8.263, 3.159, 20.073], [5.861, 4.773, 20.107], [3.45, 6.374, 20.134], [1.03, 7.976, 20.104], [9.859, 5.568, 20.104], [7.458, 7.182, 20.073], [5.056, 8.794, 20.098], [2.643, -0.047, 20.144], [9.055, 9.583, 20.068], [6.666, 0.758, 20.07], [10.669, 1.559, 22.269], [4.248, 2.362, 22.269], [1.841, 3.967, 22.269], [8.261, 3.164, 22.269], [5.854, 4.77, 22.269], [3.446, 6.375, 22.269], [1.038, 7.98, 22.269], [9.866, 5.572, 22.269], [7.459, 7.177, 22.269], [5.051, 8.782, 22.269], [2.643, -0.046, 22.269], [9.064, 9.585, 22.269], [6.656, 0.757, 22.269], [8.662, 1.158, 22.269], [2.242, 1.961, 22.269], [10.268, 3.566, 22.269], [6.255, 2.763, 22.269], [3.847, 4.368, 22.269], [1.44, 5.973, 22.269], [9.465, 7.578, 22.269], [7.86, 5.171, 22.269], [5.452, 6.776, 22.269], [3.045, 8.381, 22.269], [0.637, -0.447, 22.269], [7.057, 9.184, 22.269], [4.65, 0.356, 22.269], [0.637, -0.447, 24.381], [4.65, 0.356, 24.381], [2.242, 1.961, 24.381], [8.662, 1.158, 24.381], [6.255, 2.763, 24.381], [3.847, 4.368, 24.381], [1.44, 5.974, 24.381], [10.268, 3.566, 24.381], [7.86, 5.171, 24.381], [5.452, 6.776, 24.381], [3.045, 8.381, 24.381], [9.465, 7.578, 24.381], [7.057, 9.184, 24.381], [10.669, 1.559, 24.381], [4.248, 2.362, 24.381], [1.841, 3.967, 24.381], [8.261, 3.164, 24.381], [5.854, 4.77, 24.381], [3.446, 6.375, 24.381], [1.038, 7.98, 24.381], [9.866, 5.572, 24.381], [7.459, 7.177, 24.381], [5.051, 8.782, 24.381], [2.643, -0.046, 24.381], [9.064, 9.585, 24.381], [6.656, 0.757, 24.381]]}, "run_times": ["search of a film's placings with PET-MAD (200 atoms): 246 s on 16 vCPUs (AMD EPYC).", "r²SCAN+rVV10 relaxation of a slab, 5 runs (96 to 200 atoms): 62 to 1,507 s each on 16 vCPUs (AMD EPYC, Intel Xeon).", "r²SCAN+rVV10 levels of a slab (200 atoms): 198 s on 16 vCPUs (AMD EPYC)."]}